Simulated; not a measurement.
{"formula": "SrSnSeS", "space_group": "Pmm2", "property": "orbital make-up of the electronic states", "method": {"name": "r²SCAN+rVV10, with Löwdin's projections of the states", "program": "our DFT code", "known_error": "In our tests on 61 crystals, our DFT code and VASP agreed within 0.05 eV on a centre and 1 point on a share nine times in ten, but another choice of orbitals often changes a share by 10 to 60% of itself, and typically moves a centre by 0.1 eV, or by 0.3 for an early metal's d and 0.7 for a metal's p."}, "notes": ["Our DFT code projects the states on free atoms' orbitals, made orthogonal by Löwdin's method, and our own script averages over energy, so counts and shares are approximate.", "A shell's centre is the mean energy of the middle 80% of its filled states, over all its element's atoms, and its marks are the means around their 10% and 90% points. Its count includes its share of the bonds, so a formally empty shell has one too.", "Energies are from the valence-band top, and states are counted down to −17 eV. A shell may have gaps between its marks, so its centre is a mean and needn't be a level. Weight in a distant band can pull a mark far out, and the centre too.", "The shares of the highest filled and the lowest empty state are means over any states that are degenerate with them. Those within 0.3 eV can differ, since a flatter band nearby can outweigh that state.", "The rest of the states lies in shells that aren't named, such as most elements' outer s, or in no orbital, as between the atoms. Most metals' empty p shells aren't projected on, so their neighbours' counts and shares take in part of that weight.", "The empty d shell of Sr is projected on for the shares, and not for the counts.", "The d shell of Sr is wide enough to take in part of the neighbours' states, so its weight in the filled states can be too high.", "These states are calculated without spin–orbit coupling, which would split Se 4p and Sn 5p.", "The remaining notes are on the crystal's structure and ground state.", "With spin–orbit coupling a gap in r²SCAN+rVV10 is usually too narrow, so it needn't be nearer the real one than the gap without."], "caution": "The crystal's structure or ground state is in some doubt; see the notes after the results.", "structure": {"cell": {"a": 4.229, "b": 5.996, "c": 4.424}, "sites": [["Sr", "1a", 0, 0, 0], ["Sn", "1d", 0.5, 0.5, 0.464], ["Se", "1c", 0.5, 0, 0.4959], ["S", "1b", 0, 0.5, 0.0785]], "relaxed_in": "r²SCAN+rVV10", "starting_structure": "a calculated one from the Alexandria database"}, "values": {"filled_shells": {"Sn 5s": {"electrons_per_atom": 1.9, "centre_eV": -6.14, "lower_mark_eV": -9.4, "upper_mark_eV": -1.2}, "Sn 5p": {"electrons_per_atom": 1.8, "centre_eV": null, "lower_mark_eV": null, "upper_mark_eV": -1.4}, "Se 4p": {"electrons_per_atom": 5.1, "centre_eV": -2.96, "lower_mark_eV": -4.5, "upper_mark_eV": -1.8}, "S 3p": {"electrons_per_atom": 4.9, "centre_eV": -3.23, "lower_mark_eV": -5.5, "upper_mark_eV": -1.8}}, "shares_within_0.3_eV_of_the_valence_band_top_percent": {"Sn 5s": 36, "Se 4p": 19, "S 3p": 18, "Sn 5p": 15, "Sr 4d": 8, "the rest": 4}, "shares_within_0.3_eV_of_the_conduction_band_bottom_percent": {"Sn 5p": 72, "S 3p": 7, "Sn 5s": 3, "Se 4p": 1, "Sr 4d": 1, "the rest": 15}, "shares_of_the_highest_filled_state_percent": {"Sn 5s": 42, "S 3p": 23, "Se 4p": 18, "Sr 4d": 9, "Sn 5p": 5, "the rest": 3}, "shares_of_the_lowest_empty_state_percent": {"Sn 5p": 74, "S 3p": 7, "Sn 5s": 2, "Se 4p": 1, "Sr 4d": 1, "the rest": 15}}, "ground_state": {"method": "r²SCAN+rVV10", "program": "our DFT code", "energy_above_hull_meV_per_atom": 61, "magnetic_order": "none"}, "notes_on_the_results": {"notes": ["Part of Sn 5p lies far down, among the s bands, which pull its lower mark down to −12.1 eV, and can pull its centre too, which comes out at −4.34 eV, so neither is given as a value.", "The remaining notes are on the crystal's structure and ground state.", "In r²SCAN+rVV10, a gap as narrow as this crystal's is often half the real one, or less."]}, "run_times": {"this_property": ["Our DFT code, r²SCAN+rVV10 single point with density of states, 2 runs (4 atoms, 245 k-points, 1,690-point k-mesh for the density of states): 13 s each on 16 vCPUs (AMD EPYC).", "Of these, the runs added for the analysis of the shells (methods run: r²SCAN+rVV10) used 3.5 vCPU-minutes.", "Of these, the runs added for the analysis of the band edges (methods run: r²SCAN+rVV10) used 3.5 vCPU-minutes.", "A calculation may also rest on runs that weren't added for it."]}}